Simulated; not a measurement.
{"formula": "Ba3Sr2Ti5O15", "space_group": "C2/m", "property": "an insulator's optical gap, which is its quasiparticle gap less the exciton's binding", "method": {"name": "G₀W₀ with the Bethe–Salpeter equation, starting from the crystal as relaxed in r²SCAN", "program": "dft", "as_run": ["Optical gap by G₀W₀ and the Bethe–Salpeter equation, in the DFT code, from r²SCAN's states on its structure from r²SCAN. Spin–orbit coupling, phonons and the ions' screening are left out."], "by_quantity": ["optical gap: G₀W₀ and the Bethe–Salpeter equation, for the lowest exciton, which may be dark or indirect; estimated for the indirect exciton, with the direct one at 3.02 eV"], "in_general": "The lowest singlet exciton's binding energy is taken off G₀W₀'s gap from r²SCAN. Spin–orbit coupling, phonons and the ions' screening are left out. The result missed 45 measured optical gaps above 3 eV by 0.4 eV on average, against HSE06's 0.8. It averaged 0.3 eV too low above 5 eV. Those tests extrapolated the basis, where this calculation takes the DFT code's correction for it, and their errors needn't hold where compact d or f levels form a band edge. The DFT code calculates the quasiparticle levels and solves the equation. Our own scripts extrapolate both in k-points, apply the DFT code's correction for the incomplete basis, subtract the binding from the gap, and use the Wannier–Mott formula for an exciton that is too wide.", "caveats": ["No parameter was fitted to measurement, but r²SCAN is G₀W₀'s usual start here because it came nearest to measured gaps in tests, which may have included this crystal.", "The real crystal has Ba and Sr at random. This is an ordered model of it, in a supercell of five formula units, which isn't cubic."]}, "notes": ["Optical gap by G₀W₀ and the Bethe–Salpeter equation, in the DFT code, from r²SCAN's states on its structure from r²SCAN. Spin–orbit coupling, phonons and the ions' screening are left out."], "caution": "Some of these results are doubtful; see the notes after them.", "values": {"optical_gap_by_G₀W₀_and_the_Bethe–Salpeter_equation_in_eV": "2.91 (estimated for the indirect exciton, with the direct one at 3.02 eV)", "energy_of_the_lowest_direct_exciton_by_G₀W₀_and_the_Bethe–Salpeter_equation_in_eV": 3.02, "excess_of_the_least_direct_gap_over_the_band_gap_by_G₀W₀_before_the_exciton_in_eV": 0.12, "binding_energy_of_the_exciton_that_the_optical_gap_counts_in_eV": 0.35, "band_gap_by_G₀W₀_before_the_exciton_in_eV": 3.26, "is_found_to_have_a_dark_or_weak_lowest_exciton_with_no_bright_line_within_0.4_eV_(counted_as_no_if_its_brightness_isn't_calculated)": false}, "structure": {"cell": {"a": 16.79, "b": 5.602, "c": 6.861, "beta": 105.8}, "sites": [["Ba", "2a", 0, 0, 0], ["Ba", "4i", 0.4002, 0, 0.6016], ["Sr", "4i", 0.1997, 0, 0.8006], ["Ti", "2c", 0, 0, 0.5], ["Ti", "4i", 0.2011, 0, 0.2999], ["Ti", "4i", 0.3978, 0, 0.0995], ["O", "2b", 0, 0.5, 0], ["O", "4f", 0.25, 0.25, 0.5], ["O", "4i", 0.1006, 0, 0.3996], ["O", "4i", 0.2994, 0, 0.1989], ["O", "8j", 0.0523, 0.2475, 0.7002], ["O", "8j", 0.1533, 0.2504, 0.0971]], "relaxed_in": "r²SCAN", "starting_structure": "a guess, made by putting Sr on some of the Ba sites of a supercell of BaTiO3"}, "notes_on_the_results": {"notes": ["Band gap by G₀W₀: 3.26 eV, indirect, from the zone-boundary point k = (1, 0, −0.5) to Γ. The least direct gap is 3.37 eV, at a point near k = (0.1, 0.06, 0.11). Here k is in the reciprocal axes of the conventional cell.", "On r²SCAN's bands, all moved by one shift, the equation binds the lowest singlet exciton by 0.37 eV below the least direct gap, with an electronic permittivity of 5.51 in the random-phase approximation, after numerical corrections to the 0.36 and 0.36 eV that meshes of 36 and 72 k-points give. On G₀W₀'s own levels, by a run on a coarse mesh, that becomes 0.35 eV.", "The lowest singlet is dark, with an oscillator strength of only about 0.001 per nm³. It sets the optical gap all the same, since it can still absorb a little, by itself or with a phonon. Where the first bright line lies isn't settled.", "Optical gap: 2.91 eV, with a numerical error of about 0.25 eV. That error's share from the basis isn't measured for this crystal, but is taken as 40% of G₀W₀'s correction for it, and at least 0.25 eV. The optical gap is an estimate of the indirect exciton's energy. Only the direct exciton is calculated, which lies at 3.02 eV, and the indirect one is taken to be bound as strongly. A compact exciton gains less from an indirect gap, so the real edge may lie somewhat higher. Light makes an indirect exciton only with a phonon, so absorption begins weakly.", "The compact d levels of Ti converge very slowly with the basis in GW, so where they form a band edge, the gap rests on the DFT code's correction for that basis, and may be off by a few tenths of an eV. But its accuracy isn't established for Ti, where the error may be larger."], "on_the_method": {"caveats": ["The optical gap is an estimate of the indirect exciton's energy.", "The compact d levels of Ti converge very slowly with the basis in GW, so where they form a band edge, the gap rests on the DFT code's correction for that basis, and may be off by a few tenths of an eV. But its accuracy isn't established for Ti, where the error may be larger."], "uncertainty_of_the_calculation": {"optical gap": "0.25 eV"}}}, "run_times": {"this_calculation": ["G₀W₀@r²SCAN quasiparticle energies with their ground state, 2 runs (25 atoms, 805 bands, 100 eV screening cutoff): 36 s (12 k-points) and 46 s (20 k-points) on 16 vCPUs.", "G₀W₀@r²SCAN quasiparticle energies without the basis correction, with their ground state (25 atoms, 20 k-points, 805 bands, 100 eV screening cutoff): 1.8 min on 16 vCPUs (Intel Xeon).", "G₀W₀@r²SCAN quasiparticle energies with the basis correction, with their ground state (25 atoms, 20 k-points, 554 bands, 100 eV screening cutoff): 1.9 min on 16 vCPUs (Intel Xeon).", "r²SCAN single point with band energies (25 atoms, 36 k-points, bands at 8 k-points): 12 s on 4 vCPUs (Intel Xeon).", "r²SCAN single point with band energies, 3 runs (25 atoms, 144 k-points): from 10 s (bands at 18 k-points) to 28 s (bands at 53 k-points) on 16 vCPUs (AMD EPYC), summing to 53 s.", "r²SCAN DFPT permittivity and Born charges with their ground state (25 atoms, 100 k-points, 120-point k-mesh for the field's response in a reduced basis): 4.5 min on 16 vCPUs (AMD EPYC).", "BSE@r²SCAN singlet and triplet excitons with their ground state and RPA screening, 4 runs (25 atoms, 19 valence and 10 conduction bands, 249 empty bands in the screening, 50 eV screening cutoff): from 36 s (20 k-points) to 5.4 min (72 k-points) on 16 vCPUs (AMD EPYC), summing to 9.6 min.", "BSE@r²SCAN singlet and triplet excitons with their ground state and RPA screening (25 atoms, 20 k-points, 45 valence and 35 conduction bands, 814 empty bands in the screening, 110 eV screening cutoff): 2.4 min on 32 vCPUs (AMD EPYC).", "BSE@G₀W₀@r²SCAN singlet exciton with its quasiparticle energies and ground state (25 atoms, 36 k-points, 19 valence and 10 conduction bands, 705 empty bands in the screening, 100 eV screening cutoff): 45 min on 16 vCPUs (Intel Xeon).", "Together these used 19 vCPU-hours."]}}